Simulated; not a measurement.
{"formula": "Li2ScIO6", "space_group": "R3", "property": "point defect", "of": {"defect": "Zr on Sc's site"}, "method": {"name": "r²SCAN supercell at one k-point, searched from several starting structures in PBEsol, corrected for its size, and set against HSE06's band edges", "program": "VASP 6.6.1, with our DFT code for the band edges and the permittivity, and pydefect 0.10.1 for the correction"}, "notes": ["Charges from +1 to −3 were calculated, in a supercell of 80 atoms whose images lie 10.2 Å apart. There, at one mean-value k-point, away from Γ, VASP relaxed 19 defect structures with PBEsol, and then, with r²SCAN, the best at each charge that the defect held. A relaxation stops, often at its first step in the second functional, once it is predicted to gain under 4 meV more in the first or 8 meV in the second, and that gain is counted. One that runs out of steps may have up to 50 meV left. The size correction (after Kumagai and Oba) uses a static permittivity of 13.2 to 19.9 by axis.", "Only the nearest neighbours are listed, so longer bonds may be left out.", "The remaining notes are on the crystal's structure and ground state.", "The gap in r²SCAN is typically 20 to 30% too narrow, by our tests."], "caution": "Some of these results are doubtful; see the notes after them.", "structure": {"cell": {"a": 5.124, "c": 13.735}, "sites": [["Li", "3a", 0, 0, 0], ["Li", "3a", 0, 0, 0.4889], ["Sc", "3a", 0, 0, 0.2123], ["I", "3a", 0, 0, 0.706], ["O", "9b", 0.0116, 0.3794, 0.4465], ["O", "9b", 0.0502, 0.6836, 0.2892]], "relaxed_in": "r²SCAN", "starting_structure": "a calculated one from the Alexandria database"}, "values": {"stable_charges": null, "transition_levels": null, "formation_energy_with_fermi_level_at_valence_band_top_eV": null, "formation_energy_with_fermi_level_in_mid_gap_eV": null}, "ground_state": {"method": "r²SCAN", "program": "our DFT code", "energy_above_hull_meV_per_atom": 0, "magnetic_order": "none"}, "notes_on_the_results": {"notes": ["The band edges are HSE06's, by our DFT code, 4.7 eV apart. Aligned by the mean electrostatic potential, HSE06's valence-band top lies 0.84 eV below r²SCAN's, and its conduction-band bottom 0.44 eV above r²SCAN's, whose gap is 3.39 eV with the supercell's settings. These values leave out spin–orbit coupling, which hardly changes the ground state's gap. Unless it is said below, a deep level stays put while those edges move, so its depth changes by that edge's shift.", "The defect's levels aren't settled, since at a charge of −3 a run didn't finish or didn't settle.", "The study goes on without counting those runs of the defect, so none of the numbers below is settled. As the Fermi level rises through the gap, the defect's charge goes from +1 to −1, then −3. (+1/−1) isn't settled: at a charge of 0, the search for a trapped electron found only one that has at most a quarter of its orbital on any one atom, and whose depth this method can't give. Such a carrier can still be a small polaron that one atom shares with its neighbours. By r²SCAN or r²SCAN+rVV10, with the self-interaction taken out, most that we examined had over two thirds of their orbital on seven atoms. Whatever that state's energy, the charges +1 and −1 cross 3.61 eV above the valence-band top and 1.05 eV below the conduction-band bottom, so the donor level is at least that deep. The charge of −1 may not be stable at all, since the state at a charge of 0 may lie lower. (−1/−3) lies 4.00 eV above the valence-band top and 0.67 eV below the conduction-band bottom. It takes more than one electron at once (negative U), and there the charge −2 lies 0.20 eV higher.", "At a charge of +1, it has 6 O at 2.06 to 2.14 Å, where Sc had 6 O at 2.06 to 2.15 Å. At a charge of −1, it has 6 O at 1.90 to 2.18 Å, where Sc had 6 O at 2.06 to 2.15 Å. At a charge of −3, it has 6 O at 1.94 to 2.25 Å, where Sc had 6 O at 2.06 to 2.15 Å.", "Formation energy, not settled: 0.57 eV with the Fermi level in mid-gap (−1.76 eV at the valence-band top and −0.54 eV at the conduction-band bottom), with chemical potentials, counted from the elements at 0 K, of −10.87 eV for Zr and −9.38 eV for Sc, in equilibrium with I₂ gas at 1000 K and 1 bar, solid Sc₂O₃ from the Materials Project, solid Li₅IO₆ (structure by analogy) and solid ZrO₂ from the Materials Project. By these energies the crystal can't form from I₂ and O₂ at 1000 K and 1 bar (−1.06 eV for I and −1.10 eV for O), so the growth that needs the least of those gases is taken, whether or not it is the best. Where the energy is below zero, the defect would form until it had moved the Fermi level.", "At a charge of −3 the defect can capture a hole from the valence-band top, which frees 3.80 eV. Its luminescence isn't settled, since its levels aren't, so these numbers are only for information. The atoms then move, by 1.3 amu^½ Å in mass-weighted distance, and give 0.72 eV to phonons, so the emission peaks at 3.08 eV. Of that relaxation, 0.27 eV is the correction for the cell's size, mostly for the ions' polarisation beyond it. The motion and its forces are only those within the cell. By the forces that set off that motion, the phonons' mean energy is 58 meV, and so the Huang–Rhys factor is 12. That makes the band 0.48 eV wide at half its height in the cold, and 0.54 eV at 300 K. The two states' parabolas cross 3.3 eV up, which is the classical barrier to capture without light. Any error in HSE06's gap passes into these energies. This capture is at the level (−2/−3), 3.80 eV above the valence-band top and 0.87 eV below the conduction-band bottom. That isn't among the levels above, since the state at a charge of −2 misses being stable by 0.20 eV where it comes nearest. In that state, with one unpaired electron and 84% of the atoms' spin on one I and six O, it has 6 O at 1.91 to 2.21 Å, where Sc had 6 O at 2.06 to 2.15 Å.", "At a charge of −3 at least one starting structure didn't settle, or rearranged the whole cell, and is left out. Where Zr has a partly filled d or f shell, its levels are less sure, since r²SCAN misplaces such a shell.", "These further numbers aren't settled. A state at a charge of 0 isn't counted, since a carrier might trap itself more deeply. If it is counted, then by r²SCAN's own states, at +1, 0, −1, −2 and −3, the metastable (+1/0) lies 0.81 eV below the conduction-band bottom. At a charge of 0 the search for a trapped electron found one that is bound by 1.27 eV, but only 21% of it lies on its leading atom. The distortion that traps the electron costs 1.34 eV, so that its light would peak at 2.06 eV."], "on_the_method": {"known_error": "Twenty donors' levels were 0.15 eV from measured ones on average, but the seven deeper than 0.1 eV were 0.4 off and the worst 1.4; formation energies were 0.5 eV off for Schottky and Frenkel pairs, nearly all in halides, and a like calculation of neutral oxygen vacancies was 0.8 eV off."}}, "run_times": {"this_property": ["Our DFT code, r²SCAN single point (10 atoms, 98 k-points): 10 s on 4 vCPUs (Intel Xeon).", "Our DFT code, HSE06 single point with band energies (10 atoms, 4×4×4 k-mesh, bands at 1 k-point): 15 s on 16 vCPUs (Intel Xeon).", "Our DFT code, r²SCAN single point with band energies (10 atoms, 6×6×6 k-mesh, bands at 4 k-points): 16 s on 4 vCPUs (Intel Xeon).", "Our DFT code, r²SCAN DFPT Γ-point phonons, permittivity and Born charges with their ground state (10 atoms, 98 k-points, further k-points of its own for the field's response): 22 s on 16 vCPUs (Intel Xeon).", "pydefect, finite-size charge corrections, 25 runs: 2 s each on 4 vCPUs (AMD EPYC), summing to 50 s.", "Its runs, timed or not, include those on the perfect crystal, and any on an element, but not those behind its hull of competing phases."]}}